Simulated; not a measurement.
{"formula": "CsB3O5", "space_group": "P2_12_12_1", "property": "relaxed structure and ground state", "method": {"name": "LAK", "program": "VASP 6.6.1", "in_general": "The crystal is relaxed with density functional theory in VASP, a plane-wave PAW code, using LAK, a meta-GGA functional, with spin. DFT starts from a learned potential's guess (PET-MAD or PET-OMat) where that lies near the starting structure, and from the starting structure too where the guess goes far. A few collinear magnetic orders are tried wherever a moment survives, and the relaxation keeps the starting symmetry unless such an order lowers it. All this is at 0 K, for perfectly ordered crystals, without zero-point energy, spin–orbit coupling, a Hubbard U or long-range dispersion forces. VASP gives the energies, forces and stresses, and our own optimiser moves the atoms and the cell, with the stress corrected for the finite cutoff."}, "structure": {"cell": {"a": 6.181, "b": 8.518, "c": 9.271}, "sites": [["Cs", "4a", 0.0166, 0.239, 0.1274], ["B", "4a", 0.0288, 0.9247, 0.8061], ["B", "4a", 0.0772, 0.1476, 0.6471], ["B", "4a", 0.2304, 0.6289, 0.0326], ["O", "4a", 0.0378, 0.7706, 0.7701], ["O", "4a", 0.0792, 0.5633, 0.9458], ["O", "4a", 0.1292, 0.4785, 0.5983], ["O", "4a", 0.1691, 0.0299, 0.7453], ["O", "4a", 0.256, 0.2152, 0.5622]], "relaxed_in": "LAK", "starting_structure": "a measured one from the Crystallography Open Database", "before_relaxation": {"space_group": "P2_12_12_1", "cell": {"a": 6.213, "b": 8.521, "c": 9.17}, "sites": [["Cs", "4a", 0.0196, 0.2412, 0.1293], ["B", "4a", 0.0288, 0.9247, 0.8051], ["B", "4a", 0.0755, 0.149, 0.6477], ["B", "4a", 0.2342, 0.629, 0.0306], ["O", "4a", 0.0376, 0.772, 0.7672], ["O", "4a", 0.0857, 0.5656, 0.9435], ["O", "4a", 0.127, 0.4786, 0.5974], ["O", "4a", 0.1679, 0.0306, 0.7449], ["O", "4a", 0.248, 0.2147, 0.5589]]}}, "values": {"volume_Å3_per_atom": 13.56, "density_g_per_cm3": 3.34, "formation_energy_eV_per_atom": -2.568, "band_gap_eV": 5.93, "least_direct_gap_eV": 5.93, "magnetic_order": "none"}, "measured": ["Measured at an unlisted temperature: a = 6.213 Å, b = 8.521 Å and c = 9.170 Å (Krogh-Moe, Acta Crystallographica B, 1974; COD 2105428). The relaxed volume is 0.6% larger. In the measured cell, the relaxed fractional coordinates put every atom within 0.06 Å of its measured place."], "notes_on_the_results": {"notes": ["Relaxed CsB₃O₅: space group P2_12_12_1, 36 atoms in the primitive cell, 13.56 Å³ per atom, 3.34 g/cm³", "Neighbours: Cs has 10 O at 3.06 to 3.79 Å [1 more O at 3.95 Å]. B1 and B3 have 3 O at 1.35 to 1.40 Å. B2 has 4 O (2 at 1.47 and 2 at 1.48 Å). O1 has 2 B at 1.36 and 1.48 Å (123° apart) and 3 Cs (1 at 3.06, 1 at 3.67 and 1 at 3.71 Å). O2 has 2 B at 1.35 and 1.48 Å (127° apart) and 2 Cs at 3.26 and 3.79 Å. O3 and O4 have 2 B at 1.37 to 1.47 Å (117 to 120° apart) and 2 Cs at 3.14 to 3.26 Å. O5 has 2 B at 1.36 and 1.47 Å (122° apart) and 1 Cs at 3.32 Å. The shortest Cs–B distance is 3.55 Å and Cs–Cs 3.89 Å.", "Formation energy: −2.568 eV per atom, from bcc Cs (space group Im-3m), α-rhombohedral B (space group R-3m) and O₂ molecules.", "Magnetism: no moments survive from a start with parallel spins.", "Band gap (LAK): 5.93 eV, direct, at Γ."]}, "run_times": {"this_calculation": ["The learned potential PET-MAD, first guess at the structure, which DFT may not use (36 atoms): 16 s on 4 vCPUs (Intel Xeon).", "VASP, LAK single point (36 atoms, 12 k-points, spin-polarised, light settings): 9.6 min on 4 vCPUs (Intel Xeon).", "VASP, LAK single point (36 atoms, 54 k-points): 4.4 min on 16 vCPUs (AMD EPYC).", "The learned potential PET-OMat, finite-difference Hessian to precondition DFT's relaxation (36 atoms): 14 s on 4 vCPUs (Intel Xeon).", "VASP, LAK relaxation (36 atoms, 12 k-points, 4 steps): 6.1 min on 16 vCPUs (AMD EPYC).", "VASP, LAK single point with band energies (36 atoms, 24 k-points, bands at 61 k-points): 14 min on 16 vCPUs (Intel Xeon).", "Together these used 7.2 vCPU-hours."]}}